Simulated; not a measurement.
{"formula": "Na2CuF4", "space_group": "P2_1/c", "property": "magnetic ordering temperature, exchange couplings and magnons", "method": {"name": "r²SCAN+U (U = 3 eV on Cu) fit to collinear orders' energies, with a classical Monte Carlo", "program": "The DFT code and UppASD 6.0.2", "known_error": "Our tests had too few crystals with such spins to give its error."}, "notes": ["These values belong to the calculated collinear order, which may well not be the real one, and another order would have others.", "The couplings are from the energies of collinear orders, with the relaxed crystal held. 13 runs were made, in cells of up to 28 atoms. The k-meshes have 32 to 56 points.", "The Curie–Weiss temperature is much rougher than an ordering temperature, and can have the wrong sign where couplings compete.", "With the same couplings, quantum spins S would have mean-field and Curie–Weiss temperatures (S + 1)/S times as large as these classical ones.", "With a U the couplings and magnons may still be too strong. Classical spins order too low, which can hide that in the temperature.", "The remaining notes are on the crystal's structure and ground state.", "In our tests on five chlorides and bromides, the gap in r²SCAN with a U was up to 1.5 eV too narrow. We have tested no fluoride, whose gap may be several eV too narrow.", "r²SCAN+U can choose the wrong magnetic order, or give one to a crystal that really has none."], "caution": "Some of these results are doubtful; see the notes after them.", "values": {"curie_temperature_K": null}, "structure": {"cell": {"a": 3.251, "b": 9.226, "c": 5.587, "beta": 92.1}, "sites": [["Na", "4e", 0.4874, 0.1823, 0.5812], ["Cu", "2a", 0, 0, 0], ["F", "4e", 0.0082, 0.6916, 0.6262], ["F", "4e", 0.4325, 0.0498, 0.2345]], "relaxed_in": "r²SCAN+U (U = 3 eV on Cu)", "starting_structure": "a measured one from the Crystallography Open Database"}, "ground_state": {"method": "r²SCAN+U", "program": "dft", "energy_above_hull_meV_per_atom": 0, "magnetic_order": "ferromagnetic", "kind_of_order_is_decided_in_this_method": false}, "notes_on_the_results": {"notes": ["Without a U, this fit gave KCuF₃ five times its measured temperature, so with spins on Cu none of the figures below is given as a value.", "They are fitted to E = −Σ J e·e over pairs of unit vectors, so a positive J favours parallel spins. There are 5 couplings, out to 6.4 Å, which take in those of longer bonds. The fit misses the energies by 0.00 meV per spin, where those energies span 0.52 meV per spin. The spins are Cu 1.0 μB, by the orders' net moments. One of the orders lies 0.08 meV per spin below the calculated order.", "The chief couplings in meV, each with the first atom's number of such neighbours: Cu–Cu +0.16 (2 at 3.25 Å), +0.03 (4 at 5.39 Å), 0.00 (2 at 5.59 Å), −0.05 (4 at 6.24 Å), 0.00 (2 at 6.36 Å).", "All of one atom's couplings add up to: Cu +0.25 meV.", "Cooled in UppASD, the model ends in another collinear order, 0.08 meV per spin below this order. That gain is 38.2% of the cooled state's energy. In that state the Cu–Cu pairs at 5.39 Å that are parallel in this order have a mean cosine of −1.00, and the Cu–Cu pairs at 6.24 Å that are parallel in this order have a mean cosine of −1.00.", "In a classical Monte Carlo (UppASD) the cooled state orders at 0.80 K, against 1.6 K in mean field. That state isn't the collinear order that was calculated. The Curie–Weiss temperature is +0.97 K.", "The remaining notes are on the crystal's structure and ground state.", "Learned potentials relaxed some other structures of this formula and put them higher, and DFT didn't calculate them, so one may still be lower.", "The magnetic order is undecided, since the lowest states are too close to rank with confidence.", "The gap depends on the order: in r²SCAN+U and on the same k-points, another state, with opposed spins and no net moment, has a gap that is 0.12 eV wider."]}, "run_times": {"this_property": ["r²SCAN+U single point, 2 runs (14 atoms, 56 k-points, spin-polarised): 20 to 21 s each on 4 vCPUs (AMD EPYC).", "r²SCAN+U single point, 11 runs (28 atoms, spin-polarised): from 10 s to 22 s (both of those: 36 k-points) on 16 vCPUs (AMD EPYC), summing to 2.8 min.", "UppASD, classical Heisenberg Monte Carlo temperature scan with the model's ground state (2 spins and 14 couplings per cell, supercells of some thousands of spins): 33 s on 16 vCPUs (Intel Xeon).", "Together these used 56 vCPU-minutes."]}}